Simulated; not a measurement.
{"formula": "Y2Os2Ge2B", "space_group": "C2/m", "property": "relaxed structure and formation energy", "method": {"name": "r²SCAN", "program": "dft", "known_error": "On alloys and other crystals with few anions or none in our tests, it missed measured formation enthalpies by 0.05 eV per atom and volumes by 1.5% on average. Its competing phases and elements may have used any of our builds. Put on one zero, their energies agreed within 0.13 meV per atom in nine of ten, but about one magnetic run in fifty ended in another state."}, "notes": ["A learned potential took the relaxation's first steps, and DFT finished it. No distortion of lower symmetry was looked for, except any that an order of spins or orbitals brings, so the crystal may be unstable against one.", "The values with spin–orbit coupling rest on a further run, with no atom moved. All the others leave it out.", "The hull is built from a list of measured and predicted phases of these elements, in the same method. Most of those were relaxed by a learned potential and then loosely by DFT, which in a few left the potential's cell as it was.", "In our tests the cohesive energies of 22 transition metals missed by 0.4 eV per atom on average, and a compound carries its elements' errors in proportion.", "The states at the Fermi level are averaged over about 0.1 eV.", "Our list of phases has no other structure of this formula, so none was compared."], "structure": {"cell": {"a": 10.987, "b": 4.217, "c": 6.946, "beta": 128.52}, "sites": [["Y", "4i", 0.4365, 0, 0.1685], ["Os", "4i", 0.2097, 0, 0.3133], ["Ge", "4i", 0.1555, 0, 0.6103], ["B", "2a", 0, 0, 0]], "relaxed_in": "r²SCAN", "before_relaxation": {"source": "a guess, made by putting other elements into another crystal's structure, and relaxing or resizing it with learned potentials", "space_group": "C2/m", "cell": {"a": 10.95, "b": 4.231, "c": 6.924, "beta": 128.62}, "sites": [["Y", "4i", 0.4326, 0, 0.1686], ["Os", "4i", 0.2107, 0, 0.3165], ["Ge", "4i", 0.1548, 0, 0.6113], ["B", "2a", 0, 0, 0]]}}, "values": {"formation_energy_eV_per_atom": -0.723, "energy_above_hull_meV_per_atom": 0, "cohesive_energy_eV_per_atom": 6.21, "band_gap_eV": 0.0, "states_at_fermi_level_per_eV_per_atom": 0.35, "unenhanced_sommerfeld_coefficient_mJ_per_K2_per_mol_of_atoms": 0.82, "density_g_per_cm3": 9.42, "volume_Å3_per_atom": 17.99, "magnetic_order": "none", "formation_energy_with_spin_orbit_eV_per_atom": -0.715, "band_gap_with_spin_orbit_eV": 0.0, "states_at_fermi_level_with_spin_orbit_per_eV_per_atom": 0.34, "dimensions_of_bonding": 3, "is_polar": false, "nearest_neighbours_Å": {"Os–B": 1.95, "Os–Ge": 2.44, "Y–B": 2.71}, "neighbours": {"Y": "2 B at 2.71 Å (102° apart), 5 Ge (1 at 3.11, 2 at 3.12 and 2 at 3.23 Å), 6 Os at 3.21 to 3.40 Å and 1 Y at 3.39 Å [1 more Ge at 3.73 Å]", "Os": "1 B at 1.95 Å, 3 Ge (2 at 2.44 and 1 at 2.48 Å), 2 Os at 3.02 Å and 6 Y at 3.21 to 3.40 Å", "Ge": "3 Os (2 at 2.44 and 1 at 2.48 Å), 1 Ge at 2.74 Å and 5 Y (1 at 3.11, 2 at 3.12 and 2 at 3.23 Å) [1 more Y at 3.73 Å]", "B": "2 Os at 1.95 Å (180° apart) and 4 Y at 2.71 Å [BOs₂Y₄ octahedron, angles 78 to 102°]"}, "lowest_mixture_of_other_formulas": [{"formula": "Y3Os2Ge4", "space_group": "C2/m", "share_of_atoms": 0.643, "formation_energy_eV_per_atom": -0.699, "structure_is_from": "Alexandria"}, {"formula": "YOs2B2", "space_group": "Fddd", "share_of_atoms": 0.357, "formation_energy_eV_per_atom": -0.541, "structure_is_by_analogy": true}], "energy_above_that_mixture_meV_per_atom": -80}, "notes_on_the_results": {"notes": ["The formation energy is relative to hcp Y (ferromagnetic in r²SCAN, unlike the real metal; the moments lower that metal by about 40 meV per Y atom), hcp Os, diamond Ge and α-rhombohedral B.", "The relaxed crystal is itself among the listed phases, one built by analogy with a form of Y₂Os₂Si₂B.", "No lower state came from starting with parallel or opposed spins."]}, "run_times": {"relaxation_and_ground_state": ["The learned potential PET-MAD, first guess at the structure, which DFT may not use (7 atoms): 9 s on 4 vCPUs (Intel Xeon).", "r²SCAN single point, 8 runs (7 atoms): from 12 s (288 k-points, light settings) to 40 s (288 k-points, spin-polarised, light settings) on 4 vCPUs (Intel Xeon), summing to 2.7 min.", "r²SCAN single point, 5 runs: from 9 s (14 atoms, 150 k-points, spin-polarised, light settings) to 40 s (14 atoms, 144 k-points, spin-polarised, light settings) on 16 vCPUs (Intel Xeon), summing to 89 s.", "r²SCAN relaxation (7 atoms, 288 k-points, 7 steps): 33 s on 16 vCPUs (Intel Xeon).", "r²SCAN single point with band energies (7 atoms, 360 k-points, bands at 505 k-points): 16 s on 16 vCPUs (Intel Xeon).", "r²SCAN single point with density of states (7 atoms, 196 k-points, 1,568-point k-mesh for the density of states): 28 s on 16 vCPUs (Intel Xeon).", "r²SCAN+SOC single point with density of states (7 atoms, 196 k-points, 1,568-point k-mesh for the density of states): 36 s on 16 vCPUs (Intel Xeon).", "Together these used 65 vCPU-minutes."]}}